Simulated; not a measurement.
{"formula": "ScUSe3", "space_group": "Cmcm", "property": "altermagnetism and spin splitting", "method": {"name": "r²SCAN", "program": "dft", "known_error": "Its classing of a given order agreed with a second analysis for all 137 antiferromagnets in our tests, so it is as sure as the calculated order and structure."}, "notes": ["These values belong to the calculated collinear order, which may well not be the real one, and another order would have others.", "The values leave out spin–orbit coupling.", "The remaining notes are on the crystal's structure and ground state.", "A partly filled 5f shell has several states in r²SCAN, and a calculation can end in one that is up to 0.1 eV per atom above the lowest, with another gap and another ranking of the magnetic orders.", "The moments on uranium are the spins alone, without the orbital moment, which opposes the spin and is usually as large or larger. The real moments on uranium, and their order, may be quite different, or they may vanish.", "r²SCAN puts the filled 5f levels of uranium too high and the empty ones too low, which can close a gap.", "The ground state's band edges weren't searched for again with spin–orbit coupling, so its gap with that may be too wide. The ground state's two gaps alone don't show whether spin–orbit coupling has inverted the bands.", "r²SCAN can give a metal moments that are too large, or that the real one lacks, and can choose the wrong order."], "caution": "The crystal's structure or ground state is in some doubt; see the notes after the results.", "values": {"is_altermagnet": false, "largest_spin_moment_within_a_sphere_μB": 2.58}, "structure": {"cell": {"a": 3.924, "b": 12.783, "c": 9.696}, "sites": [["Sc", "4a", 0, 0, 0], ["U", "4c", 0, 0.2519, 0.25], ["Se", "4c", 0, 0.9204, 0.25], ["Se", "8f", 0, 0.3588, 0.5592]], "relaxed_in": "r²SCAN", "starting_structure": "a calculated one from the Open Quantum Materials Database"}, "ground_state": {"method": "r²SCAN", "program": "dft", "energy_above_hull_meV_per_atom": 0, "magnetic_order": "antiferromagnetic"}, "notes_on_the_results": {"notes": ["In the calculated order, spins are parallel out to 5.23 Å, and opposed in all of the U–U pairs at 6.69 Å and in none at 7.63 Å. The real crystal's pattern can be another.", "It isn't an altermagnet, since a translation takes one spin's atoms to the other's, which makes the two spins' bands the same at every k-point. None of the orders that were searched is one.", "The remaining notes are on the crystal's structure and ground state.", "The ground state's bands, in r²SCAN, touch or overlap only slightly, and that functional can close a real gap."]}}